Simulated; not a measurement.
{"formula": "La2Pt4InGa3", "space_group": "P-4m2", "property": "plasma frequency and Fermi velocity", "method": {"name": "r²SCAN", "program": "The DFT code and BoltzTraP2 26.3.1", "known_error": "In our tests on 28 metals, its plasma frequencies missed the measured ones by 13% in the median and were mostly too high, most of all in the magnets Fe and FeSn, at 1.7 and 2.6 times the measured."}, "notes": ["BoltzTraP2 interpolated the bands from 654 irreducible k-points. The sums over the Fermi surface are at 300 K, without spin–orbit coupling. The plasma frequency is Drude's, unscreened. All electrons are taken to have one mean free path λ, which isn't calculated. Correlations that make electrons heavier are left out."], "structure": {"cell": {"a": 4.371, "c": 10.622}, "sites": [["La", "2g", 0, 0.5, 0.2434], ["Pt", "1a", 0, 0, 0], ["Pt", "1b", 0.5, 0.5, 0], ["Pt", "2g", 0, 0.5, 0.6453], ["In", "1c", 0.5, 0.5, 0.5], ["Ga", "1d", 0, 0, 0.5], ["Ga", "2g", 0, 0.5, 0.8787]], "relaxed_in": "r²SCAN", "starting_structure": "a calculated one from the Alexandria database"}, "values": {"plasma_frequency_eV": 4.38, "rms_fermi_velocity_1e5_m_per_s": 4.47, "resistivity_times_mean_free_path_1e-16_ohm_m2": 12.8, "lowest_plasma_frequency_eV": 2.79, "highest_plasma_frequency_eV": 4.98, "resistivity_times_mean_free_path_along_best_axis_1e-16_ohm_m2": 10.1, "resistivity_times_mean_free_path_along_worst_axis_1e-16_ohm_m2": 28.8}, "ground_state": {"method": "r²SCAN", "program": "dft", "energy_above_hull_meV_per_atom": 13, "magnetic_order": "none"}, "notes_on_the_results": {"notes": ["The plasma frequency is 4.98 eV in the ab plane and 2.79 along c, with a root mean square of 4.38. On their own k-mesh, these sums have 0.74 states per eV and atom at the Fermi level.", "The resistivity times λ is 10.1 × 10⁻¹⁶ Ω m² in the ab plane and 28.8 along c, with a harmonic mean of 12.8."]}, "run_times": {"this_property": ["r²SCAN single point with band energies (10 atoms, 256 k-points, bands at 50 k-points): 25 s on 4 vCPUs (AMD EPYC).", "r²SCAN single point with band energies, 6 runs (10 atoms, 256 k-points): from 14 s (bands at 105 k-points) to 38 s (bands at 320 k-points) on 16 vCPUs (AMD EPYC), summing to 2.8 min.", "BoltzTraP2, band interpolation and Boltzmann transport, 4 runs (10 atoms, 9 bands): from 5 s (50 irreducible k-points) to 7 s (654 irreducible k-points) on 4 vCPUs (AMD EPYC), summing to 22 s.", "Together these used 48 vCPU-minutes."]}}